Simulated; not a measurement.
{"formula": "Ba2NdNbO6", "space_group": "Fm-3m", "property": "phonon spectrum", "method": {"name": "harmonic phonons by finite displacements in r²SCAN", "program": "Our DFT code for the forces and phonopy 4.13 for the interpolation, with our own scripts for the force constants and sums", "known_error": "In our tests of r²SCAN, 11 of 136 crystals with a measured structure had an imaginary mode, and in 7 crystals whose lowest mode was at 20i to 73i cm⁻¹, VASP's lay within 9 cm⁻¹ of it."}, "notes": ["The force constants are from frozen waves at 8 distinct wavevectors, on a superlattice that is at least 24 Å across.", "The LO–TO splitting is from Born charges and ε∞ found by perturbation theory in our DFT code with r²SCAN.", "The zone's boundary is listed only where a wave doubles the cell.", "The dispersion's lines are in the reciprocal axes of the conventional cell, and run from Γ up to the wave that doubles the primitive cell. At ζ = 0 the longitudinal modes have their shift for that direction.", "A negative frequency is an imaginary one.", "Our tests of these vibrations against measurement had no crystal with a partly filled 4f shell in the core.", "The remaining notes are on the crystal's structure and ground state.", "A real form can lie above another if it is made at high pressure or temperature. DFT can also misrank two forms, as r²SCAN puts rutile above anatase, and hcp Co above bcc.", "Nd is calculated as trivalent, with its 4f electrons held in the core, so their moment and levels are left out. Its PAW file is pslibrary's, regenerated with an added f projector that was set by agreement with VASP.", "The gap in r²SCAN is usually too narrow, but the 4f levels that are left out, above all Pr's and Tb's, can really lie inside a wide gap, and make the real one narrower still."], "caution": "Some of these results are doubtful; see the notes after them.", "values": {"has_imaginary_modes": true, "most_imaginary_frequency_cm-1": -131, "most_imaginary_at": "Γ", "highest_frequency_cm-1": 814, "optical_frequencies_at_gamma_cm-1": [-131, -131, -131, 25, 25, 25, 75, 75, 75, 119, 119, 119, 153, 153, 153, 287, 287, 287, 353, 353, 353, 512, 512, 512, 562, 562, 814], "frequencies_at_zone_boundary_cm-1": {"X": [-110, -9, -9, 53, 53, 60, 87, 87, 108, 118, 144, 144, 147, 147, 163, 163, 165, 189, 308, 308, 318, 318, 387, 391, 503, 503, 504, 569, 713, 797], "L": [-79, -44, -44, 48, 48, 61, 61, 64, 73, 87, 105, 105, 170, 170, 179, 192, 204, 204, 289, 289, 325, 325, 374, 376, 540, 540, 545, 545, 746, 788]}, "dispersion_cm-1": {"(ζ, 0, 0)": {"ζ = 0": [-131, -131, -131, 0, 0, 0, 25, 25, 75, 75, 75, 108, 119, 119, 119, 153, 153, 242, 287, 287, 353, 353, 353, 354, 512, 512, 562, 562, 704, 814], "ζ = 1/2": [-121, -68, -68, 41, 41, 46, 46, 68, 82, 82, 95, 143, 143, 145, 150, 168, 168, 191, 293, 293, 339, 339, 371, 372, 508, 508, 543, 566, 716, 804], "ζ = 1": [-110, -9, -9, 53, 53, 60, 87, 87, 108, 118, 144, 144, 147, 147, 163, 163, 165, 189, 308, 308, 318, 318, 387, 391, 503, 503, 504, 569, 713, 797]}, "(ζ, ζ, 0)": {"ζ = 0": [-131, -131, -131, 0, 0, 0, 25, 25, 75, 75, 75, 108, 119, 119, 119, 153, 153, 242, 287, 287, 353, 353, 353, 354, 512, 512, 562, 562, 704, 814], "ζ = 1/2": [-73, -58, -39, 37, 51, 60, 63, 66, 78, 100, 101, 132, 150, 173, 174, 175, 191, 204, 284, 296, 324, 331, 377, 378, 505, 538, 547, 555, 732, 793], "ζ = 1": [-110, -9, -9, 53, 53, 60, 87, 87, 108, 118, 144, 144, 147, 147, 163, 163, 165, 189, 308, 308, 318, 318, 387, 391, 503, 503, 504, 569, 713, 797]}, "(ζ, ζ, ζ)": {"ζ = 0": [-131, -131, -131, 0, 0, 0, 25, 25, 75, 75, 75, 108, 119, 119, 119, 153, 153, 242, 287, 287, 353, 353, 353, 354, 512, 512, 562, 562, 704, 814], "ζ = 1/4": [-112, -98, -98, 34, 34, 62, 62, 62, 82, 82, 83, 108, 117, 153, 153, 177, 177, 230, 283, 283, 343, 343, 363, 366, 522, 522, 558, 558, 721, 805], "ζ = 1/2": [-79, -44, -44, 48, 48, 61, 61, 64, 73, 87, 105, 105, 170, 170, 179, 192, 204, 204, 289, 289, 325, 325, 374, 376, 540, 540, 545, 545, 746, 788]}}, "density_of_states": {"bin_width_cm-1": 50, "percent_of_modes": [8, 16, 12, 14, 2, 5, 8, 7, 0, 0, 10, 4, 0, 0, 3, 3, 1], "percent_imaginary": 7.1}, "mean_frequency_cm-1": null, "zero_point_energy_meV_per_atom": null, "vibrational_entropy_J_per_K_mol_atoms": null, "isochoric_heat_capacity_J_per_K_mol_atoms": null}, "structure": {"cell": {"a": 8.631}, "sites": [["Ba", "8c", 0.25, 0.25, 0.25], ["Nd", "4a", 0, 0, 0], ["Nb", "4b", 0.5, 0.5, 0.5], ["O", "24e", 0.2691, 0, 0]], "relaxed_in": "r²SCAN", "starting_structure": "a calculated one from the Materials Project"}, "ground_state": {"method": "r²SCAN", "program": "our DFT code", "energy_above_hull_meV_per_atom": 17, "magnetic_order_without_4f_moments": "none"}, "notes_on_the_results": {"notes": ["There are imaginary modes at 8 of the 8 wavevectors that were calculated. The lowest calculated mode is 131i cm⁻¹ at Γ. It has 100% of its kinetic energy on O. O moves furthest. So the crystal would distort at 0 K, unless zero-point motion prevents it. Heat can make such a structure stable, which harmonic phonons can't show.", "The optical frequencies at Γ are without the shift of the longitudinal modes, which takes none above the highest.", "The sums over the modes don't count as values, since they need every mode to be real. With every imaginary mode, which is 7.1% of all, taken as a real one of the same size, the sums over the zone give a mean frequency of 253 cm⁻¹, a zero-point energy of 47.0 meV per atom, and at 298 K an entropy of 31.7 and a heat capacity of 21.2 J/(K·mol of atoms). The lowest gap in the spectrum runs from 242 to 278 cm⁻¹.", "The remaining notes are on the crystal's structure and ground state.", "The crystal lies 17 meV per atom above another structure of this formula, a measured one (COD 1528499) in space group C2/m."]}, "run_times": {"this_property": ["Our DFT code, r²SCAN single point, 13 runs: from 7 s (10 atoms, 4×4×4 k-mesh) to 37 s (20 atoms, 32 k-points) on 4 vCPUs, summing to 4.8 min.", "Our DFT code, r²SCAN single point, 25 runs (40 atoms, 16 k-points): 10 to 29 s each on 16 vCPUs (AMD EPYC), summing to 8.0 min.", "Our DFT code, r²SCAN DFPT permittivity and Born charges with their ground state (10 atoms, 4×4×4 k-mesh, 4×4×4 k-mesh for the field's response in a reduced basis, 8×8×8 k-mesh for the sum of the electric susceptibility): 96 s on 4 vCPUs (Intel Xeon).", "phonopy, phonon spectrum and thermal properties from given force constants (10 atoms): 3 s on 4 vCPUs (AMD EPYC).", "phonopy, phonon density of states from given force constants (10 atoms): 4 s on 4 vCPUs (AMD EPYC).", "phonopy, phonon dispersion from given force constants (10 atoms): 3 s on 4 vCPUs (AMD EPYC).", "Together these used 2.6 vCPU-hours."]}}